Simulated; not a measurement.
{"formula": "K3Zn2F7", "space_group": "I4/mmm", "property": "point defect", "of": {"defect": "interstitial Zn"}, "method": {"name": "HSE06 supercell at one k-point, with the atoms held where r²SCAN left them after a search in PBEsol, and corrected for its size", "program": "VASP 6.6.1, with our DFT code for the band gap and the permittivities, and pydefect 0.10.1 for the correction"}, "notes": ["Charges from +2 to 0 were calculated, in a supercell of 108 atoms whose images lie 12.1 Å apart. There, at one mean-value k-point, away from Γ, VASP relaxed seven defect structures with PBEsol, and then, with r²SCAN, the best at each charge that the defect held. A relaxation stops, often at its first step in the second functional, once it is predicted to gain under 4 meV more in the first or 8 meV in the second, and that gain is counted. One that runs out of steps may have up to 50 meV left. The size correction (after Kumagai and Oba) uses a static permittivity of 5.9 to 8.2 by axis.", "Only its likeliest places were calculated, so a lower one may have been missed. Only the nearest neighbours are listed, so longer bonds may be left out.", "The remaining notes are on the crystal's structure and ground state.", "The gap of a halide in r²SCAN is typically 25 to 35% too narrow, by our tests."], "caution": "Some of these results are doubtful; see the notes after them.", "values": {"host_band_gap_eV": 6.63, "stable_charges": [2, 0], "further_charges_may_be_stable": true, "transition_levels": [{"charges": "+2/0", "above_valence_band_eV": 4.29, "below_conduction_band_eV": 2.34}]}, "structure": {"cell": {"a": 4.05, "c": 21.085}, "sites": [["K", "2a", 0, 0, 0], ["K", "4e", 0, 0, 0.1844], ["Zn", "4e", 0, 0, 0.4035], ["F", "2b", 0, 0, 0.5], ["F", "4e", 0, 0, 0.3083], ["F", "8g", 0, 0.5, 0.0949]], "relaxed_in": "r²SCAN", "starting_structure": "a measured one from the Crystallography Open Database"}, "ground_state": {"method": "r²SCAN", "program": "our DFT code", "energy_above_hull_meV_per_atom": 0, "magnetic_order": "none"}, "notes_on_the_results": {"notes": ["VASP then ran HSE06 on three of the defect's structures and on the perfect cell, with the atoms held. Those are the states that were stable in r²SCAN or might become so, and the hybrid hasn't tested any other charge. The valence-band top is the perfect cell's highest level, moved by r²SCAN's step from its k-point to the true top, and the gap of 6.6 eV is HSE06's by our DFT code.", "As the Fermi level rises through the gap, the defect's charge goes from +2 to 0. (+2/0) lies 4.29 eV above the valence-band top and 2.34 eV below the conduction-band bottom. It takes more than one electron at once (negative U), and there the charge +1 lies 0.44 eV higher. No negative state was found to be stable in the gap.", "Counting from the valence-band top, the study from r²SCAN's energies, in the same gap, has (+2/0) at 4.28 eV.", "At a charge of +2, it has 4 F at 1.91 Å. At a charge of 0, it has 6 F at 2.67 to 3.11 Å and 4 K at 2.82 Å.", "No run was made at a negative charge, since the search stops where PBEsol shows no level of the defect's own for more electrons, so such a state isn't ruled out.", "HSE06 often makes so wide a gap too narrow, by a few tenths of an eV or, in the widest, by over 2 eV, so levels may lie further from one edge or both than is given, and one just inside the true gap may be missed."], "on_the_method": {"known_error": "This sort of defect wasn't checked systematically, but donors' levels deeper than 0.1 eV were 0.3 eV from measured ones on average, and anion vacancies' 0.5 eV."}}, "run_times": {"this_property": ["Our DFT code, r²SCAN single point (12 atoms, 64 k-points): 5 s on 4 vCPUs (Intel Xeon 6975P-C).", "Our DFT code, HSE06 single point with band energies (12 atoms, 49 k-points, bands at 2 k-points): 28 s on 16 vCPUs (AMD EPYC).", "Our DFT code, r²SCAN single point with band energies (12 atoms, 147 k-points, bands at 4 k-points): 5 s on 4 vCPUs (Intel Xeon 6975P-C).", "Our DFT code, r²SCAN DFPT Γ-point phonons, permittivity and Born charges with their ground state (12 atoms, 64 k-points, further k-points of its own for the field's response): 53 s on 4 vCPUs (Intel Xeon 6975P-C).", "pydefect, finite-size charge corrections, 9 runs: 2 to 4 s each on 4 vCPUs, summing to 27 s.", "Its runs, timed or not, include those on the perfect crystal, and the semilocal search for the defect's structures."]}}